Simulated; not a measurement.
{"series": "Ions by the loss of CF3 from B(CF3)ₙ, in the gas", "what_changes": "the number of CF3 ligands, n", "about": "These values are gathered from the members' own records, and the series may have further members that aren't given here. A pair of members is compared in the methods that have both. The methods disagree on it if two put it in opposite orders, each by more than any stated margin, and it's otherwise too close to tell if one is within that margin. Signs are counted likewise. A percentage is null where the mean size is within the margin. Agreement between methods doesn't show that they're right.", "quantities": [{"quantity": "the threshold at 0 K of dissociative attachment, with the electron on what is lost, in eV", "methods_and_checks": ["A threshold is the least energy that an electron has to bring for the parts at rest, with no barrier or resonance calculated, and a negative one means that the step gives out energy. Single points in PySCF, in a triple-zeta basis with diffuse functions (quadruple zeta for CCSD(T)), on ωB97X-D3(BJ) structures, with a shared spin–orbit shift and, unless the value is vertical, zero-point energy. A member may never have been made. Each ion has the lowest form that any start reached. Other isomers weren't searched for, and may lie lower. Thresholds of attachment aren't checked against measurements."], "members": [{"member": "e⁻ + B(CF3) → B + CF3⁻", "ωB97M-V": 1.62, "PBE0-D3(BJ)": 1.69, "r²SCAN-D4": 1.54, "B2GP-PLYP-D3(BJ)": 1.57, "CCSD(T)": 1.61}, {"member": "e⁻ + B(CF3)2 → B(CF3) + CF3⁻", "ωB97M-V": 1.4, "PBE0-D3(BJ)": 1.96, "r²SCAN-D4": 2.05, "B2GP-PLYP-D3(BJ)": 1.65, "CCSD(T)": 1.35}, {"member": "e⁻ + B(CF3)3 → B(CF3)2 + CF3⁻", "ωB97M-V": 2.61, "PBE0-D3(BJ)": 2.61, "r²SCAN-D4": 2.5, "B2GP-PLYP-D3(BJ)": 2.56}], "agreement": {"margin": 0.05, "all methods": {"on_each_member's_sign": {"agree": 3, "disagree": 0}, "on_each_pair's_order": {"agree": 2, "disagree": 1}}, "PBE0-D3(BJ) against ωB97M-V": {"on_each_member's_sign": {"agree": 3, "disagree": 0}, "on_each_pair's_order": {"agree": 2, "disagree": 1}, "mean_difference": 0.21, "mean_absolute_difference_as_percent_of_the_mean_size": 11.2, "mean_absolute_difference_in_changes_between_members_as_percent_of_their_mean_size": 46.3}, "r²SCAN-D4 against ωB97M-V": {"on_each_member's_sign": {"agree": 3, "disagree": 0}, "on_each_pair's_order": {"agree": 2, "disagree": 1}, "mean_difference": 0.153, "mean_absolute_difference_as_percent_of_the_mean_size": 14.9, "mean_absolute_difference_in_changes_between_members_as_percent_of_their_mean_size": 62.8}, "B2GP-PLYP-D3(BJ) against ωB97M-V": {"on_each_member's_sign": {"agree": 3, "disagree": 0}, "on_each_pair's_order": {"agree": 2, "disagree": 1}, "mean_difference": 0.05, "mean_absolute_difference_as_percent_of_the_mean_size": 6.2, "mean_absolute_difference_in_changes_between_members_as_percent_of_their_mean_size": 24.8}, "CCSD(T) against ωB97M-V": {"on_each_member's_sign": {"agree": 2, "disagree": 0}, "on_each_pair's_order": {"agree": 1, "disagree": 0}, "mean_difference": -0.03, "mean_absolute_difference_as_percent_of_the_mean_size": 2.0, "mean_absolute_difference_in_changes_between_members_as_percent_of_their_mean_size": 18.2}}}, {"quantity": "the threshold at 0 K of dissociative ionisation, in eV", "methods_and_checks": ["A threshold is the least energy that an electron has to bring for the parts at rest, with no barrier or resonance calculated, and a negative one means that the step gives out energy. Single points in PySCF, in a triple-zeta basis with diffuse functions (quadruple zeta for CCSD(T)), on ωB97X-D3(BJ) structures, with a shared spin–orbit shift and, unless the value is vertical, zero-point energy. A member may never have been made. Each ion has the lowest form that any start reached. Other isomers weren't searched for, and may lie lower. The check that follows covers only the members that are marked as within it. On 16 measured thresholds of dissociative ionisation (of halomethanes, three hydrides and three carbonyls), ωB97M-V is off by a mean of 0.25 eV (2.1%), which passes the limit of 3% that was set beforehand, as do its trends."], "members": [{"member": "e⁻ + B(CF3) → B⁺ + CF3 + 2 e⁻", "ωB97M-V": 11.7, "PBE0-D3(BJ)": 11.83, "r²SCAN-D4": 11.81, "B2GP-PLYP-D3(BJ)": 11.68, "CCSD(T)": 11.61}, {"member": "e⁻ + B(CF3)2 → B(CF3)⁺ + CF3 + 2 e⁻", "ωB97M-V": 13.4, "PBE0-D3(BJ)": 13.36, "r²SCAN-D4": 13.26, "B2GP-PLYP-D3(BJ)": 13.37, "CCSD(T)": 13.4}, {"member": "e⁻ + B(CF3)3 → B(CF3)2⁺ (rearranged) + CF3 + 2 e⁻", "note": "B(CF3)2⁺ has 1 stretched or broken F–C bond (2.44 Å), 1 stretched or broken C–F bond (2.44 Å) and 2 new B–F contacts at a bonding distance (1.35 Å). So this value isn't comparable with an intact ion's.", "ωB97M-V": 9.94, "PBE0-D3(BJ)": 9.93, "r²SCAN-D4": 9.8, "B2GP-PLYP-D3(BJ)": 9.83}], "agreement": {"margin": 0.05, "all methods": {"on_each_member's_sign": {"agree": 3, "disagree": 0}, "on_each_pair's_order": {"agree": 3, "disagree": 0}}, "PBE0-D3(BJ) against ωB97M-V": {"on_each_member's_sign": {"agree": 3, "disagree": 0}, "on_each_pair's_order": {"agree": 3, "disagree": 0}, "mean_difference": 0.0267, "mean_absolute_difference_as_percent_of_the_mean_size": 0.5, "mean_absolute_difference_in_changes_between_members_as_percent_of_their_mean_size": 4.9}, "r²SCAN-D4 against ωB97M-V": {"on_each_member's_sign": {"agree": 3, "disagree": 0}, "on_each_pair's_order": {"agree": 3, "disagree": 0}, "mean_difference": -0.0567, "mean_absolute_difference_as_percent_of_the_mean_size": 1.1, "mean_absolute_difference_in_changes_between_members_as_percent_of_their_mean_size": 7.2}, "B2GP-PLYP-D3(BJ) against ωB97M-V": {"on_each_member's_sign": {"agree": 3, "disagree": 0}, "on_each_pair's_order": {"agree": 3, "disagree": 0}, "mean_difference": -0.0533, "mean_absolute_difference_as_percent_of_the_mean_size": 0.5, "mean_absolute_difference_in_changes_between_members_as_percent_of_their_mean_size": 2.6}, "CCSD(T) against ωB97M-V": {"on_each_member's_sign": {"agree": 2, "disagree": 0}, "on_each_pair's_order": {"agree": 1, "disagree": 0}, "mean_difference": -0.045, "mean_absolute_difference_as_percent_of_the_mean_size": 0.4, "mean_absolute_difference_in_changes_between_members_as_percent_of_their_mean_size": 5.3}}}, {"quantity": "the threshold at 0 K of dissociative attachment, with the electron on what remains, in eV", "methods_and_checks": ["A threshold is the least energy that an electron has to bring for the parts at rest, with no barrier or resonance calculated, and a negative one means that the step gives out energy. Single points in PySCF, in a triple-zeta basis with diffuse functions (quadruple zeta for CCSD(T)), on ωB97X-D3(BJ) structures, with a shared spin–orbit shift and, unless the value is vertical, zero-point energy. A member may never have been made. Each ion has the lowest form that any start reached. Other isomers weren't searched for, and may lie lower. Thresholds of attachment aren't checked against measurements."], "members": [{"member": "e⁻ + B(CF3) → B⁻ + CF3", "ωB97M-V": 3.13, "PBE0-D3(BJ)": 2.73, "r²SCAN-D4": 2.47, "B2GP-PLYP-D3(BJ)": 3.0, "CCSD(T)": 3.12}, {"member": "e⁻ + B(CF3)2 → B(CF3)⁻ + CF3", "ωB97M-V": 2.23, "PBE0-D3(BJ)": 2.24, "r²SCAN-D4": 2.16, "B2GP-PLYP-D3(BJ)": 2.27, "CCSD(T)": 2.15}, {"member": "e⁻ + B(CF3)3 → B(CF3)2⁻ + CF3", "note": "The singlet of B(CF3)2⁻ lies too close to its triplet to be sure of its spin.", "ωB97M-V": 2.34, "PBE0-D3(BJ)": 1.92, "r²SCAN-D4": 1.72, "B2GP-PLYP-D3(BJ)": 2.15}], "agreement": {"margin": 0.05, "all methods": {"on_each_member's_sign": {"agree": 3, "disagree": 0}, "on_each_pair's_order": {"agree": 2, "disagree": 1}}, "PBE0-D3(BJ) against ωB97M-V": {"on_each_member's_sign": {"agree": 3, "disagree": 0}, "on_each_pair's_order": {"agree": 2, "disagree": 1}, "mean_difference": -0.27, "mean_absolute_difference_as_percent_of_the_mean_size": 10.8, "mean_absolute_difference_in_changes_between_members_as_percent_of_their_mean_size": 47.8}, "r²SCAN-D4 against ωB97M-V": {"on_each_member's_sign": {"agree": 3, "disagree": 0}, "on_each_pair's_order": {"agree": 2, "disagree": 1}, "mean_difference": -0.45, "mean_absolute_difference_as_percent_of_the_mean_size": 17.5, "mean_absolute_difference_in_changes_between_members_as_percent_of_their_mean_size": 65.6}, "B2GP-PLYP-D3(BJ) against ωB97M-V": {"on_each_member's_sign": {"agree": 3, "disagree": 0}, "on_each_pair's_order": {"agree": 2, "disagree": 1}, "mean_difference": -0.0933, "mean_absolute_difference_as_percent_of_the_mean_size": 4.7, "mean_absolute_difference_in_changes_between_members_as_percent_of_their_mean_size": 25.6}, "CCSD(T) against ωB97M-V": {"on_each_member's_sign": {"agree": 2, "disagree": 0}, "on_each_pair's_order": {"agree": 1, "disagree": 0}, "mean_difference": -0.045, "mean_absolute_difference_as_percent_of_the_mean_size": 1.7, "mean_absolute_difference_in_changes_between_members_as_percent_of_their_mean_size": 7.8}}}]}